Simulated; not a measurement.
{"formula": "Ga2TeS2", "space_group": "Cc", "property": "refractive index and optical absorption", "method": {"name": "r²SCAN+rVV10 by independent particles, moved to HSE06's gap, without excitons, local fields, phonons or spin–orbit coupling", "program": "dft", "known_error": "In our tests on 54 crystals with direct gaps over 1.2 eV, it missed the refractive index measured below the gap by 3% on average, while Abbe numbers were about a quarter too high, and absorption near the edge was often only half the measured."}, "notes": ["If p, d or f levels of Te form a band edge, spin–orbit coupling mixes them, which can shrink the spread between polarisations.", "The onsets share the error of HSE06's gap. In our tests on 150 semiconductors to which it gave 1 to 4 eV, HSE06 missed the measured gap by 0.3 eV on average, and was up to about 1 eV too narrow in ionic ones.", "The remaining notes are on the crystal's structure and ground state.", "The gap in r²SCAN+rVV10 is typically 20 to 30% too narrow, by our tests.", "With spin–orbit coupling a gap in r²SCAN+rVV10 is usually too narrow, so it needn't be nearer the real one than the gap without."], "caution": "Some of these results are doubtful; see the notes after them.", "structure": {"cell": {"a": 11.956, "b": 6.483, "c": 7.385, "beta": 119.77}, "sites": [["Ga", "4a", 0, 0.0707, 0], ["Ga", "4a", 0.1481, 0.4065, 0.4809], ["Te", "4a", 0.3529, 0.3598, 0.0979], ["S", "4a", 0.0313, 0.4126, 0.1149], ["S", "4a", 0.1877, 0.0886, 0.6061]], "relaxed_in": "r²SCAN+rVV10", "starting_structure": "a calculated one from the Open Quantum Materials Database"}, "values": {"refractive_index_at_long_wavelengths": 2.6, "electronic_permittivity": 6.78, "refractive_index_at_589_nm": 2.82, "refractive_index_at_589_nm_by_polarisation": {"at 18° from a": 2.78, "along b": 2.81, "at 47° from c": 2.86}, "birefringence_at_long_wavelengths": 0.063, "birefringence_at_589_nm": 0.083, "abbe_number": null, "onset_of_direct_absorption_at_1_per_μm_eV": 2.59, "onset_above_band_gap_eV": 0.06, "onset_of_direct_absorption_at_10_per_μm_eV": 3.2, "direct_absorption_at_589_nm_per_μm": 0, "efficiency_of_an_ideal_solar_cell_0.5_μm_thick_by_direct_absorption_percent": 10.3}, "ground_state": {"method": "r²SCAN+rVV10", "program": "dft", "energy_above_hull_meV_per_atom": 58, "magnetic_order": "none"}, "notes_on_the_results": {"notes": ["Every transition is moved up by 0.55 eV, which makes the least direct gap 2.53 eV, as in HSE06. That is also its band gap.", "The transition across r²SCAN+rVV10's least direct gap, at Γ, is allowed: its Kane energy 2|p|²/m is 2.08 eV, as a mean over polarisations. Another strong transition lies only 0.03 eV higher, and isn't counted.", "Some polarisation reaches 1 per μm at 2.55 eV, and at 2.99 eV all of them do, a spread of 0.44 eV. The first polarisation lies at 7° from c and the last at 16° from a, 83° apart.", "Up to 10 eV, the mean ε₂, smoothed by 0.1 eV, has a peak of 11 at 6.0 eV.", "The mean index rises by 0.2448 from 656 to 486 nm, for an Abbe number of 7.4, which doesn't count, since the crystal absorbs at or near those wavelengths.", "Sunlight (AM1.5G) offers 5.8 mA/cm² above the band gap of 2.53 eV, of which a film 500 nm thick on a mirror, with no reflection at its front, absorbs 5.0. With only the radiative loss of a perfect absorber with that gap, a film's efficiency would be 10.3%.", "Spin–orbit coupling, which is left out, narrows the least direct gap by 0.16 eV, and may move the onsets by as much.", "The remaining notes are on the crystal's structure and ground state.", "The crystal lies 58 meV per atom above another structure of this formula, one from the Materials Project in space group I4_1md."]}, "run_times": {"this_property": ["HSE06 single point with band energies (10 atoms, 36 k-points, bands at 4 k-points): 19 s on 16 vCPUs (AMD EPYC).", "r²SCAN+rVV10 single point with independent-particle optics (10 atoms, 72 k-points, 36-point k-mesh for the optics, 100 bands, k·p interpolation between the k-points): 42 s on 4 vCPUs (AMD EPYC).", "r²SCAN+rVV10 single point with independent-particle optics (10 atoms, 72 k-points, 1 k-point for the optics, 18 empty bands): 42 s on 4 vCPUs (AMD EPYC).", "Together these used 11 vCPU-minutes."]}}